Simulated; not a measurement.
{"formula": "NiPtIrO6", "space_group": "P-31c", "property": "lattice thermal conductivity", "of": {"temperature_K": 300}, "method": {"name": "the phonons' Boltzmann equation with three-phonon, four-phonon and isotope scattering but none by electrons or spins, and wave-like tunnelling between branches, on forces from r²SCAN+U", "program": "The DFT code, phono3py 4.13 and FourPhonon 1.3, with our own scripts for the force constants", "known_error": "In our test on six metals, against the lattice's part in published calculations that have the electrons' scattering, three came within 15% and three were about 2 to 4 times too high, and four carbides and nitrides that we checked for their high values were 4 to 9 times too high."}, "notes": ["The conductivity is a mean over directions, for the perfect lattice as it is at 0 K, whether or not that survives to this temperature.", "The force constants were fitted to the forces in 78 randomly displaced supercells, without the long-range forces of Born charges, which need a gap.", "The forces are those of the ferrimagnetic state that was calculated, at 0 K. Heat that the spins carry is left out, and so is their scattering of phonons. That scattering would lower the lattice's part, above all where the spins are disordered.", "The strongest bonds set the cubic forces' share, which says little of a loosely held atom.", "The carriers' medians are weighted by the heat that each mode carries, and that of the free path needn't be the product of the other two. These medians follow whichever modes still carry the heat, so more scattering can raise them.", "The carriers' speed along a direction is only its part that way, and the figures that name no direction are of the mean.", "Branches are counted from the lowest at each wavevector.", "The phonons' mesh has 405 wavevectors, and a listed mode's share of the heat is that of all its equivalent wavevectors together. The modes nearest Γ also stand for the longer waves that the mesh misses, so their shares, and those of the lowest frequencies, depend on the mesh.", "Tunnelling between branches is in the conductivity, and is left out of the shares of the heat and of the medians.", "The crystal is taken as perfectly ordered, and any mixing of its elements on one kind of site, as in a solid solution, would usually lower the conductivity, and greatly if their masses differ widely.", "The heat capacity and the diffusivity too are the vibrations' alone.", "The supercells' electrons are smeared by 0.2 eV, which weakens any anomaly that comes from the Fermi surface.", "Wavevectors q are in the reciprocal axes of the conventional cell.", "The values leave out spin–orbit coupling.", "The remaining notes are on the crystal's structure and ground state.", "The magnetic orders were compared without spin–orbit coupling, which is strong on Ir, and can change which is lowest.", "r²SCAN+U can choose the wrong magnetic order, or give one to a crystal that really has none."], "caution": "Some of these results are doubtful; see the notes after them.", "values": {"conductivity_W_per_m_K": 14, "conductivity_by_axis_W_per_m_K": {"a": 17, "b": 17, "c": 8.4}, "isotopically_pure_conductivity_W_per_m_K": 14, "conductivity_in_100_nm_grains_W_per_m_K": 8.9, "conductivity_by_axis_within_one_100_nm_grain_W_per_m_K": {"a": 11, "b": 11, "c": 5.4}, "frequency_below_which_heat_is_carried_in_100_nm_grains_cm-1": {"50%": 92, "90%": 198}, "percent_of_heat_by_the_lowest_three_branches_in_100_nm_grains": 47, "lattice_thermal_diffusivity_mm2_per_s": 4.9, "isochoric_heat_capacity_MJ_per_m3_K": 2.84, "heat_carriers": {"median_free_path_nm": 46, "median_speed_km_per_s": 2.5, "median_lifetime_ps": 17, "percent_of_heat_capacity_that_carries_half_the_heat": 2.2}, "heat_carriers_along_the_best_direction": {"median_speed_km_per_s": 2.0, "median_lifetime_ps": 18, "percent_of_heat_capacity_that_carries_half_the_heat": 1.3}, "heat_carriers_along_the_worst_direction": {"median_speed_km_per_s": 1.6, "median_lifetime_ps": 16, "percent_of_heat_capacity_that_carries_half_the_heat": 1.0}, "frequency_below_which_heat_is_carried_cm-1": {"50%": 79, "90%": 157}, "percent_of_heat_by_frequency_cm-1": {"0 to 50": 24, "50 to 75": 22, "75 to 100": 24, "100 to 125": 11, "125 to 150": 9, "150 to 175": 3, "175 to 200": 2, "200 to 225": 1, "over 225": 5}, "percent_of_heat_by_branch": {"1": 18, "2": 25, "3": 16, "4": 8, "5": 9, "6": 6, "7 to 54": 18}, "modes_that_carry_the_most_heat": [{"branch": 1, "at": "q = (1/9, 0, 1/5)", "equivalent_wavevectors": 12, "frequency_cm-1": 28, "speed_km_per_s": 2.6, "lifetime_ps": 120, "percent_of_heat": 5.8}, {"branch": 2, "at": "q = (1/9, 0, 0)", "equivalent_wavevectors": 6, "frequency_cm-1": 28, "speed_km_per_s": 3.3, "lifetime_ps": 93, "percent_of_heat": 4.4}, {"branch": 3, "at": "q = (1/9, 0, 0)", "equivalent_wavevectors": 6, "frequency_cm-1": 47, "speed_km_per_s": 5.5, "lifetime_ps": 29, "percent_of_heat": 3.7}, {"branch": 3, "at": "q = (1/9, 0, 1/5)", "equivalent_wavevectors": 12, "frequency_cm-1": 59, "speed_km_per_s": 5.0, "lifetime_ps": 16, "percent_of_heat": 2.9}, {"branch": 2, "at": "q = (1/9, 0, 1/5)", "equivalent_wavevectors": 12, "frequency_cm-1": 32, "speed_km_per_s": 3.3, "lifetime_ps": 28, "percent_of_heat": 2.1}, {"branch": 3, "at": "q = (0, 0, 1/5)", "equivalent_wavevectors": 2, "frequency_cm-1": 32, "speed_km_per_s": 4.1, "lifetime_ps": 86, "percent_of_heat": 2.0}, {"branch": 2, "at": "q = (1/9, 1/9, 0)", "equivalent_wavevectors": 6, "frequency_cm-1": 44, "speed_km_per_s": 3.1, "lifetime_ps": 53, "percent_of_heat": 1.6}, {"branch": 2, "at": "q = (1/3, −1/9, 1/5)", "equivalent_wavevectors": 12, "frequency_cm-1": 73, "speed_km_per_s": 2.6, "lifetime_ps": 38, "percent_of_heat": 1.4}], "heat_capacity_weighted_anharmonic_linewidth_percent_of_frequency": 0.84, "cubic_forces_at_classical_thermal_displacements_percent_of_harmonic": 14, "four_phonon_percent_of_heat_carrying_phonons_scattering": 5, "tunnelling_percent_of_conductivity": 2}, "structure": {"cell": {"a": 5.092, "c": 8.625}, "sites": [["Ni", "2b", 0, 0, 0], ["Pt", "2c", "1/3", "2/3", 0.25], ["Ir", "2d", "2/3", "1/3", 0.25], ["O", "12i", 0.008, 0.3525, 0.6277]], "relaxed_in": "r²SCAN+U (U = 2.4 eV on Ni)", "starting_structure": "a calculated one from the Alexandria database"}, "ground_state": {"method": "r²SCAN+U", "program": "dft", "energy_above_hull_meV_per_atom": 91, "magnetic_order": "ferrimagnetic", "kind_of_order_is_decided_in_this_method": false}, "notes_on_the_results": {"notes": ["In r²SCAN+U the crystal has no gap, or one of under 0.1 eV. Heat that electrons carry, which is most of a good metal's, is left out, and so is their scattering of phonons. In our test, InAs, InSb and black phosphorus, whose calculated gaps are under 0.1 eV, came within 13% of their measured conductivities. Cu, TiC and θ-TaN came within 15% of the lattice's part in published calculations that have that scattering, but W was 4 times as high. Al was about 2 to 3.5 times as high as published even without it. TiN, HfN, TaC and NbC, which were checked for their high values, were 4 to 9 times as high as published lattice parts.", "The conductivity would be 5% higher without four-phonon scattering, and unchanged in the relaxation-time approximation.", "Our own correction for the longest sound waves, which phono3py's mesh samples poorly, gives 10% of the conductivity.", "The grains' walls are taken to scatter every phonon. The conductivity in grains includes 0.32 W/(m K) of tunnelling, which was calculated again with the walls' scattering added to the modes' widths. The values by axis within one grain include tunnelling.", "By the fitted force constants, the lowest optical mode at Γ is 76 cm⁻¹, moving the atoms mostly perpendicular to c, with 43% of its kinetic energy on Pt, 42% on Ir and 15% on O; and the lowest mode of the waves that double the cell, at A, is 52 cm⁻¹, moving the atoms mostly perpendicular to c, with 39% of its kinetic energy on Pt, 38% on Ir and 17% on O. A mode can be low because its atoms are heavy, so these shares needn't show which atom is held most loosely.", "A separate calculation of its harmonic spectrum, by frozen waves, found no imaginary mode at its own wavevectors.", "The remaining notes are on the crystal's structure and ground state.", "The magnetic order is undecided, since the lowest states are too close to rank with confidence.", "The gap depends on the order: in r²SCAN+U and on the same k-points, another state, with opposed spins and no net moment, has a gap of 0.28 eV.", "The Ni and Ir ions lie on a symmetry axis and, by a rough count from the net moment, may have their d level partly filled, and no run started from a Jahn–Teller distortion that alternates from ion to ion. So r²SCAN+U could have missed a gap that needs such a distortion, or an order of the orbitals or charges.", "The crystal comes out as a metal with its U, which suits insulators: a U favours moments, and an order of charges or orbitals that would open a gap can be missed.", "Spin–orbit coupling takes the ground state's density of states at the Fermi level from 0.13 to 0.25 per eV per atom."]}, "run_times": {"this_property": ["Drawing of randomly displaced supercells: 2 s on 4 vCPUs (Intel Xeon).", "r²SCAN+U single point, 82 runs (spin-polarised): from 34 s (54 atoms, 3×3×3 k-mesh) to 5.2 min (90 atoms, 30 k-points) on 16 vCPUs, summing to 2.8 h.", "phono3py and FourPhonon, phonon Boltzmann transport with three-phonon scattering and randomly sampled four-phonon processes, after a fit of force constants to given forces (18 atoms, 405 three-phonon q-points): 3.1 min on 16 vCPUs (Intel Xeon).", "Together these used 45 vCPU-hours."]}}